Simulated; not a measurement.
{"title": "The resistivity that dilute N adds to Al2Y", "method": "Plane-wave PAW DFT in our DFT code, at 570 eV with a Fermi–Dirac smearing of 0.1 eV. In a small cell of 96 sites, r²SCAN relaxed each defect from one or more shaken starts with no symmetry, and the lowest end was searched for lower electronic and magnetic states in each functional but LAK, which is run without spin, and only where r²SCAN finds no moment. A moment that gains under 0.01 eV is dropped. That form, and up to two within 0.2 eV of it, were then relaxed with their symmetry held in a large cell of 192 sites at the crystal's own lattice, which chose between them. The resistivity is that of a lone defect in the infinite metal, to all orders in the large cell's self-consistent potential (on 3×3×3 k-points), and is averaged over its equivalent sites and orientations. One at.% is one defect for each 100 of the crystal's atoms. PBEsol, RPBE and LAK take the same structure, scaled to their own volume of the crystal. It's the cold, dilute limit, with no phonons, clusters or Kondo effect, and with no spin–orbit coupling unless that is named.", "our tests": "In our r²SCAN tests on about ten symmetric defects in six good metals, a denser mesh or a smearing of 0.04 eV changed the resistivity by at most 2%, and a cell of half the size by at most 4% (or 5% for one very weak scatterer). On 28 impurities' places, about twice as many fresh starts of the same kinds found nothing lower by more than about 0.01 eV, but other kinds of start often did. The functionals' spread is no bound on the error. Every guest between the sites also had a separate search, which began with it in a host atom's place. That found a lower form for about one in twelve, all in compounds, and their records give that form or tell of it. About half of all the guests between the sites also had a wider search in VASP, which led to a form lower than ours for about 4% of them, so some of the rest probably have one too. Where H, B, C, N, O, F, P, S, Cl or Ar stands for a host atom, it was also searched from farther off that site. That found a lower form or pair at about one site in five, as their records say. Other guests had that search only in a few roomy hosts. About 600 of the searched sites also had a wider search in VASP, which led to a still lower form or pair at about 4% of them, so some of the rest probably have one too.", "lab check": "This method passed its lab check on elemental metals. The main method differed from the measured residual resistivities of 67 solutes and vacancies, in 12 elemental metals, by 30% on average, where our limit for passing is 35%. The 6 vacancies were off by a factor of 1.6 on average (5 too high), and the 12 solutes in cobalt by a factor of 1.6 on average (11 too low). The worst was a magnetic solute, too low by a factor of 4.9 in r²SCAN, but within a quarter in three other functionals. The main method differed from 6 less certain values, among them Ru's only two, by a factor of 2.3 on average. We found no measurement for Rh, Ir or a compound.", "host": {"formula": "Al2Y", "structure": "C15", "space group": "Fd-3m (227)", "a, b and c in r²SCAN, Å": [7.855, 7.855, 7.855]}, "defects": [{"defect": "N between the sites", "the added resistivity in the dilute limit, in µΩ·cm per at.%, as a mean over directions": {"r²SCAN": 32.1, "PBEsol": 31.0, "RPBE": 30.8, "LAK": 33.1}, "the methods' range, as % of their mean": 7, "that resistivity from the small cell, in r²SCAN": {"relaxed": 32.1}, "the relaxed defect, in r²SCAN": {"nearest atoms' distances from it, Å (and those of their sites in the perfect crystal)": ["2 Al at 1.87 (1.70)", "1 Y at 2.17 (1.96)"], "largest move of a host atom, Å": 0.25, "swelling of the crystal at a fixed number of sites, Å³, from the stress": 9.0, "Bader charge, e": -2.26, "host atoms' median Bader charges, e": {"Y": 1.39, "Al": -0.69}}, "search": {"starts": 7, "of which ended in this form": 3, "next lowest ends, in r²SCAN": [{"eV higher, in the small cell": 0.55, "nearest atoms": {"Al": 3, "Y": 1}, "shortest distance, Å": 1.92}]}}, {"defect": "N beside a vacancy on the Y site", "the added resistivity in the dilute limit, in µΩ·cm per at.%, as a mean over directions": {"r²SCAN": 61.8, "PBEsol": 63.2, "RPBE": 60.6, "LAK": 62.5}, "the methods' range, as % of their mean": 4, "that resistivity from the small cell, in r²SCAN": {"relaxed": 61.3, "with the host's atoms left on their sites": 48.0}, "the relaxed defect, in r²SCAN": {"nearest atoms' distances from it, Å (and those of their sites in the perfect crystal)": ["2 Al at 1.88 (1.72)", "2 Y at 2.25 (2.78)"], "largest move of a host atom, Å": 0.61, "distance from the site's middle, Å": 1.93, "swelling of the crystal at a fixed number of sites, Å³, from the stress": 3.8, "Bader charge, e": -2.19, "host atoms' median Bader charges, e": {"Y": 1.39, "Al": -0.69}}, "search": {"starts": 8, "of which ended in this form": 2, "next lowest ends, in r²SCAN": [{"eV higher, in the small cell": 0.37, "nearest atoms": {"Al": 3, "Y": 1}, "shortest distance, Å": 1.95}, {"eV higher, in the small cell": 0.78, "nearest atoms": {"Al": 3}, "shortest distance, Å": 1.9}, {"eV higher, in the small cell": 1.68, "nearest atoms": {"Al": 4}, "shortest distance, Å": 1.92}]}}, {"defect": "N bound to a vacancy on the Al site", "the added resistivity in the dilute limit, in µΩ·cm per at.%, as a mean over directions": {"r²SCAN": 54.7, "PBEsol": 53.9, "RPBE": 54.9, "LAK": 56.3}, "the methods' range, as % of their mean": 4, "that resistivity from the small cell, in r²SCAN": {"relaxed": 55.5, "with the host's atoms left on their sites": 53.8}, "the relaxed defect, in r²SCAN": {"nearest atoms' distances from it, Å (and those of their sites in the perfect crystal)": ["2 Al at 1.86 (1.65)", "1 Y at 2.22 (2.11)", "1 Y at 2.31 (2.50)"], "largest move of a host atom, Å": 0.2, "distance from the site's middle, Å": 3.03, "swelling of the crystal at a fixed number of sites, Å³, from the stress": 6.5, "Bader charge, e": -2.28, "host atoms' median Bader charges, e": {"Y": 1.39, "Al": -0.69}}, "search": {"starts": 8, "of which ended in this form": 2, "next lowest ends, in r²SCAN": [{"eV higher, in the small cell": 0.29, "nearest atoms": {"Al": 1, "Y": 1}, "shortest distance, Å": 1.85}, {"eV higher, in the small cell": 0.47, "nearest atoms": {"Al": 2, "Y": 2}, "shortest distance, Å": 2.02}, {"eV higher, in the small cell": 1.49, "nearest atoms": {"Al": 1, "Y": 2}, "shortest distance, Å": 1.86}]}}], "where it sits": {"about": "Each place's energy over the lowest one's, in eV, with any host atom that it replaces returned to the crystal. Vibrations are left out, and this doesn't say how much dissolves. The energies depend on the host's chemical potentials, and are given at the two outer bounds, where one of its own point defects costs nothing. A compound that forms a second phase first can stop an eV or more short of either. A functional is left out if those defects lack it, or if in it they would form by themselves. A place that is lowest at both bounds is lowest at any composition, and otherwise these don't settle it.", "at the bound that is rich in Al": {"between the sites": {"r²SCAN": 0.0, "PBEsol": 0.0, "RPBE": 0.0}, "beside a vacancy on the Y site": {"r²SCAN": 0.57, "PBEsol": 0.86, "RPBE": 0.51}, "bound to a vacancy on the Al site": {"r²SCAN": 2.27, "PBEsol": 2.19, "RPBE": 2.02}}, "at the bound that is rich in Y": {"between the sites": {"r²SCAN": 0.0, "PBEsol": 0.0, "RPBE": 0.0}, "beside a vacancy on the Y site": {"r²SCAN": 3.25, "PBEsol": 3.25, "RPBE": 2.84}, "bound to a vacancy on the Al site": {"r²SCAN": 0.93, "PBEsol": 1.0, "RPBE": 0.86}}, "halfway between those": {"between the sites": {"r²SCAN": 0.0, "PBEsol": 0.0, "RPBE": 0.0}, "beside a vacancy on the Y site": {"r²SCAN": 1.91, "PBEsol": 2.06, "RPBE": 1.67}, "bound to a vacancy on the Al site": {"r²SCAN": 1.6, "PBEsol": 1.59, "RPBE": 1.44}}}, "series": ["The resistivity of N between the sites in conductors for wiring", "The resistivity of foreign atoms between the sites of Al2Y", "The resistivity of N in place of an atom in conductors for wiring", "The resistivity of foreign atoms on the Y site of Al2Y", "The resistivity of foreign atoms on the Al site of Al2Y"], "structures, in r²SCAN": {"crystal": {"primitive vectors, Å": [[0.0, 3.9274, 3.9274], [3.9274, 0.0, 3.9274], [3.9274, 3.9274, 0.0]], "atoms, Å": ["Y 5.8912 5.8912 5.8912", "Y 3.9274 3.9274 3.9274", "Al 2.9456 0.9819 2.9456", "Al 2.9456 2.9456 0.9819", "Al 0.9819 2.9456 2.9456", "Al 0.9819 0.9819 0.9819"], "supercell, in primitive vectors": [[-2, 2, -2], [2, -2, -2], [-2, -2, 2]]}, "N between the sites": {"place in the crystal, Å": [3.927, 3.927, 1.965], "nearest atoms, from there": ["N 0 0 0", "Al 1.071 1.071 -1.097", "Al -1.071 -1.071 -1.097", "Y 0 0 2.168", "Y 1.787 -1.787 0.003", "Y -1.787 1.787 0.003", "Al -0.982 0.982 -3.025", "Al 0.982 -0.982 -3.025", "Al 3.022 1.068 1.006", "Al 1.068 3.022 1.006", "Al -1.068 -3.022 1.006", "Al -3.022 -1.068 1.006", "Al -0.973 2.952 2.957", "Al -2.952 0.973 2.957", "Al 2.952 -0.973 2.957", "Al 0.973 -2.952 2.957", "Al 2.984 2.984 -0.965", "Al -2.984 -2.984 -0.965", "Y 0.003 3.931 -1.967", "Y -0.003 -3.931 -1.967", "Y -3.931 -0.003 -1.967", "Y 3.931 0.003 -1.967", "Y -1.968 -1.968 -3.951", "Y 1.968 1.968 -3.951", "Y -1.988 -1.988 3.937", "Y 1.988 1.988 3.937"]}, "N beside a vacancy on the Y site": {"place in the crystal, Å": [5.891, 5.891, 5.891], "nearest atoms, from there": ["N -1.935 0 0", "Y -1.693 1.579 1.579", "Y -1.693 -1.579 -1.579", "Y 1.828 -1.842 1.842", "Y 1.828 1.842 -1.842", "Al 2.985 1.008 1.008", "Al 2.985 -1.008 -1.008", "Al 1.045 3.01 0.993", "Al 1.045 0.993 3.01", "Al 1.045 -3.01 -0.993", "Al 1.045 -0.993 -3.01", "Al -3.03 -1.084 1.084", "Al -3.03 1.084 -1.084", "Al -0.985 3.078 -1.103", "Al -0.985 -1.103 3.078", "Al -0.985 -3.078 1.103", "Al -0.985 1.103 -3.078", "Al -0.979 4.892 0.97", "Al -0.979 0.97 4.892", "Al -0.979 -4.892 -0.97", "Al -0.979 -0.97 -4.892", "Al 4.89 -0.985 0.985", "Al 4.89 0.985 -0.985", "Al 0.993 4.921 -0.996", "Al 0.993 -0.996 4.921", "Al 0.993 -4.921 0.996", "Al 0.993 0.996 -4.921"]}, "N bound to a vacancy on the Al site": {"place in the crystal, Å": [2.946, 0.982, 2.946], "nearest atoms, from there": ["Al -0.012 -1.919 1.919", "Al 1.938 0.001 1.947", "Al 1.938 -1.947 -0.001", "Al 0.056 1.955 -1.955", "Al -1.828 2.088 0.087", "Al -1.828 -0.087 -2.088", "N -2.818 0.781 -0.781", "Y -2.929 -0.849 0.849", "Y 2.964 0.989 -0.989", "Y 1.012 -1.016 -2.987", "Y 1.012 2.987 1.016", "Y -0.981 -3.026 -1.018", "Y -0.981 1.018 3.026", "Al -1.973 -1.947 3.907", "Al -1.973 -3.907 1.947", "Al 3.925 1.977 1.97", "Al 3.925 -1.97 -1.977", "Al 1.982 3.928 -1.966", "Al 1.982 1.966 -3.928", "Al 1.97 1.98 3.937", "Al 1.97 -3.937 -1.98", "Al -1.982 3.968 2.03", "Al -1.982 -2.03 -3.968", "Al -3.954 2.056 2.061", "Al -3.954 -2.061 -2.056", "Y -2.937 2.815 -2.815", "Y 4.886 -0.972 0.972"]}}, "run_times": ["r²SCAN relaxation of the perfect crystal in our DFT code (6 atoms): 11 s on 8 vCPUs (AMD EPYC).", "r²SCAN relaxations from several starts, without symmetry, in our DFT code, 3 runs (96 to 97 atoms): 2,070 to 6,138 s each on 16 vCPUs (AMD EPYC 9R45, Intel Xeon 6975P-C).", "r²SCAN search for lower electronic states in our DFT code, 3 runs (96 to 97 atoms): 556 to 806 s each on 16 vCPUs (AMD EPYC, Intel Xeon 6975P-C).", "PBEsol stresses of the perfect crystal, for its volume, in our DFT code (6 atoms): 15 s on 8 vCPUs (AMD EPYC).", "PBEsol search for lower electronic states in our DFT code, 3 runs (96 to 97 atoms): 177 to 375 s each on 16 vCPUs (AMD EPYC, Intel Xeon, Intel Xeon 6975P-C).", "RPBE stresses of the perfect crystal, for its volume, in our DFT code (6 atoms): 16 s on 8 vCPUs (AMD EPYC).", "RPBE search for lower electronic states in our DFT code, 3 runs (96 to 97 atoms): 305 to 330 s each on 16 vCPUs (AMD EPYC, Intel Xeon, Intel Xeon 6975P-C).", "r²SCAN relaxation in our DFT code, 3 runs (192 to 193 atoms): 309 to 523 s each on 16 vCPUs (AMD EPYC, AMD EPYC 9755, Intel Xeon Platinum 8488C).", "r²SCAN residual resistivity in our DFT code, 8 runs (96 to 193 atoms): 108 to 1,930 s each on 16 vCPUs (AMD EPYC, AMD EPYC 9755, AMD EPYC 9R45, Intel Xeon, Intel Xeon 6975P-C).", "PBEsol residual resistivity in our DFT code, 3 runs (192 to 193 atoms): 235 to 693 s each on 16 vCPUs (AMD EPYC, AMD EPYC 9755).", "RPBE residual resistivity in our DFT code, 3 runs (192 to 193 atoms): 353 to 466 s each on 16 vCPUs (Intel Xeon 6975P-C).", "LAK stresses of the perfect crystal, for its volume, in our DFT code (6 atoms): 31 s on 8 vCPUs (Intel Xeon).", "LAK residual resistivity in our DFT code, 2 runs (192 to 193 atoms): 560 to 1,193 s each on 16 vCPUs (Intel Xeon).", "r²SCAN single point on the perfect supercell in our DFT code, 2 runs (96 to 192 atoms): 13 to 31 s each on 16 vCPUs (AMD EPYC).", "PBEsol single point on the perfect supercell in our DFT code (192 atoms): 25 s on 16 vCPUs (AMD EPYC).", "RPBE single point on the perfect supercell in our DFT code (192 atoms): 29 s on 16 vCPUs (AMD EPYC).", "r²SCAN stresses of the perfect crystal, for its volume, in our DFT code (6 atoms): 29 s on 8 vCPUs (Intel Xeon).", "LAK residual resistivity in our DFT code, in which at least one calculation stopped for want of memory: 356 s on 16 vCPUs (Intel Xeon 6975P-C).", "LAK residual resistivity in our DFT code (192 atoms): 28 s on one H100."]}